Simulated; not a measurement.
{"formula": "Ti2CuZn5", "space_group": "I4/mmm", "property": "magnetic ground state among collinear orders", "method": {"name": "r²SCAN", "program": "dft", "known_error": "On metals with no moment on V to Ni or in an f shell in our tests, it told rightly whether a magnet has a net moment or is an antiferromagnet in 4 of 7, gave moments to 7 of 18 that have no magnetic order, and made weak magnets' moments several times too large. Its competing phases and elements may have used any of our builds. Put on one zero, their energies agreed within 0.13 meV per atom in nine of ten, but about one magnetic run in fifty ended in another state."}, "notes": ["The moments are spins alone, and a site's is that within a sphere whose radius is about 0.4 of its atom's shortest bond.", "The polarisation is averaged over about 0.1 eV.", "r²SCAN can give a metal moments that are too large, or that the real one lacks, and can choose the wrong order."], "caution": "Some of these results are doubtful; see the notes after them.", "values": {"magnetic_order": "ferromagnetic", "kind_of_order_is_decided_in_this_method": false, "net_moment_μB_per_formula_unit": 1.99, "magnetisation_T": 0.2, "site_moments_μB": {"Ti": 0.79}, "spin_polarisation_at_fermi_level_percent": 3, "list_of_orders": [{"order": "parallel spins", "energy_meV_per_magnetic_atom": 0}, {"order": "spins opposed in none of the Ti–Ti pairs at 2.81 Å and all at 7.16 Å", "energy_meV_per_magnetic_atom": 0.9}, {"order": "spins opposed in 1/4 of the Ti–Ti pairs at 2.81 Å and none at 7.16 Å", "energy_meV_per_magnetic_atom": 6.6}, {"order": "spins opposed in 1/4 of the Ti–Ti pairs at 2.81 Å and all at 7.16 Å", "energy_meV_per_magnetic_atom": 13.0}, {"order": "spins opposed in all of the Ti–Ti pairs at 2.81 Å and all at 7.16 Å (0.2 μB on Ti)", "energy_meV_per_magnetic_atom": 89}]}, "structure": {"cell": {"a": 3.975, "c": 14.394}, "sites": [["Ti", "4e", 0, 0, 0.2489], ["Cu", "2a", 0, 0, 0], ["Zn", "2b", 0, 0, 0.5], ["Zn", "8g", 0, 0.5, 0.1151]], "relaxed_in": "r²SCAN", "starting_structure": "a calculated one from the Alexandria database"}, "ground_state": {"method": "r²SCAN", "program": "dft", "energy_above_hull_meV_per_atom": 51}, "notes_on_the_results": {"notes": ["By their coarse meshes of k-points, the list's energies can be several meV off.", "The magnetic order is undecided, since the lowest states are too close to rank with confidence. One of them has opposed spins and no net moment, and the values are for another.", "This is the lowest state found from 11 collinear starts. The list's distances and energies, per Ti, are from rougher runs with fewer k-points, on the structure relaxed from parallel spins. With the two compared states relaxed and with the full k-points, the best other state lies 1.9 meV per Ti higher. The list leaves out further states, from +33 up."]}}